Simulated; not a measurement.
{"formula": "Rb2CaSn2S4", "space_group": "C2/m", "property": "band gap", "method": {"name": "HSE06, without phonons or spin–orbit coupling, but for the values that name the coupling", "program": "dft", "known_error": "In our tests on 150 semiconductors to which it gave 1 to 4 eV, HSE06 missed the measured gap by 0.3 eV on average, and was up to about 1 eV too narrow in ionic ones."}, "notes": ["HSE06's band edges were sought on its k-mesh, at points where the ground state's bands lie at or near their edges, and where its own levels pointed to a narrower gap. So a place that symmetry doesn't fix is usually taken from those bands, and is only rough.", "The change that spin–orbit coupling makes to the gap is from HSE06 made self-consistent with it.", "Coordinates of k are in the reciprocal axes of the conventional cell."], "structure": {"cell": {"a": 17.164, "b": 4.036, "c": 8.418, "beta": 118.05}, "sites": [["Rb", "4i", 0.1137, 0, 0.5399], ["Ca", "2a", 0, 0, 0], ["Sn", "4i", 0.3066, 0, 0.9453], ["S", "4i", 0.1814, 0, 0.2433], ["S", "4i", 0.4603, 0, 0.1979]], "relaxed_in": "r²SCAN+rVV10", "starting_structure": "a calculated one from the Alexandria database"}, "values": {"band_gap_eV": 1.4, "gap_type": "indirect", "valence_top_at": "near k = (0.13, 0.1, 0.12)", "conduction_bottom_at": "near k = (0.39, 0, −0.09)", "least_direct_gap_eV": 1.49, "least_direct_gap_at": "Γ", "band_gap_with_spin_orbit_eV": 1.38, "least_direct_gap_with_spin_orbit_eV": 1.48}, "ground_state": {"method": "r²SCAN+rVV10", "program": "dft", "energy_above_hull_meV_per_atom": 33, "band_gap_eV": 1.12, "band_gap_with_spin_orbit_eV": 1.1, "magnetic_order": "none"}, "notes_on_the_results": {"notes": ["At their nearest, the two edges' k-points lie 0.22 Å⁻¹ apart."]}, "run_times": {"this_property": ["HSE06 single point with band energies, 3 runs (9 atoms): from 9 s (16 k-points, bands at 2 k-points) to 21 s (80 k-points, bands at 4 k-points) on 16 vCPUs, summing to 40 s.", "HSE06+SOC single point with band energies (9 atoms, 16 k-points, bands at 2 k-points): 49 s on 16 vCPUs (Intel Xeon).", "Together these used 24 vCPU-minutes."]}}